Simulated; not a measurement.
{"formula": "K3NpO4(OH)2·2H2O", "space_group": "P2_1/c", "property": "elastic stiffness", "method": {"name": "r²SCAN, from the stresses under strains of about 1% with the atoms relaxed, at 0 K", "program": "dft", "known_error": "In our tests of r²SCAN on semiconductors and insulators without moments, the bulk modulus was typically 6% from the measured one (167 crystals), and the shear modulus 4%, mostly too high (57)."}, "notes": ["The constants are the independent ones, in Voigt's notation, with x along a and y in the plane of a and b.", "The first three moduli are a polycrystal's, as Hill's means of Reuss's and Voigt's bounds, and they give the sound speeds and the Debye temperature. The hydrostatic bulk modulus is a single crystal's, in the limit of zero pressure. The minimum conductivity is Cahill's estimate of what vibrations alone would carry in the same solid fully disordered, at high temperature, and isn't the crystal's.", "An elastically stable crystal can still have unstable vibrations.", "The values leave out spin–orbit coupling.", "The remaining notes are on the crystal's structure and ground state.", "Where empty 5f levels set the gap, that in r²SCAN can be far narrower than a hybrid functional's, and we haven't tested it against measurement.", "With spin–orbit coupling a gap in r²SCAN is usually too narrow, so it needn't be nearer the real one than the gap without."], "structure": {"cell": {"a": 7.8, "b": 8.35, "c": 7.712, "beta": 119.4}, "sites": [["K", "2a", 0, 0, 0], ["K", "4e", 0.4133, 0.1943, 0.4595], ["Np", "2c", 0, 0, 0.5], ["O", "4e", 0.1347, 0.1954, 0.5793], ["O", "4e", 0.1714, 0.5657, 0.903], ["O", "4e", 0.224, 0.6048, 0.3206], ["O", "4e", 0.4467, 0.5025, 0.6879], ["H", "4e", 0.1916, 0.7155, 0.3328], ["H", "4e", 0.3634, 0.5406, 0.5479], ["H", "4e", 0.4306, 0.5378, 0.3032]], "relaxed_in": "r²SCAN", "starting_structure": "a calculated one from the Materials Project"}, "values": {"bulk_modulus_GPa": 34.1, "shear_modulus_GPa": 16.0, "young_modulus_GPa": 41.5, "poisson_ratio": 0.3, "elastically_stable": true, "elastic_constants_GPa": {"C11": 50.1, "C12": 19.0, "C13": 28.1, "C22": 57.6, "C23": 20.4, "C33": 68.4, "C44": 13.9, "C55": 18.1, "C66": 13.8, "C15": -1.5, "C25": 3.2, "C35": -1.8, "C46": 2.0}, "density_g_per_cm3": 3.71, "hydrostatic_bulk_modulus_GPa": 33.7, "bulk_modulus_bounds_GPa": [33.7, 34.6], "shear_modulus_bounds_GPa": [15.6, 16.4], "universal_anisotropy_index": 0.29, "bulk_over_shear_modulus": 2.14, "young_moduli_along_x_y_z_GPa": [36.2, 47.7, 50.6], "linear_compressibilities_along_x_y_z_per_TPa": [12.2, 11.1, 6.28], "longitudinal_sound_speed_km_per_s": 3.87, "transverse_sound_speed_km_per_s": 2.08, "mean_sound_speed_km_per_s": 2.32, "debye_temperature_K": 300, "minimum_lattice_thermal_conductivity_W_per_m_K": 0.84}, "ground_state": {"method": "r²SCAN", "program": "dft", "energy_above_hull_meV_per_atom": 0, "magnetic_order": "none"}, "run_times": {"this_property": ["r²SCAN relaxation in a fixed cell for the elastic constants, 9 runs (36 atoms, 48 k-points): from 46 s (3 steps) to 2.2 min (8 steps) on 16 vCPUs (AMD EPYC), summing to 15 min."]}}